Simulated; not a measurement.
{"formula": "Cs2KFeCl6", "space_group": "Fm-3m", "property": "band gap", "method": {"name": "HSE06, without phonons or spin–orbit coupling", "program": "dft", "known_error": "In our tests on 44 magnetic insulators of 3d metals, HSE06 missed the measured gap, mostly an edge of absorption, by 0.7 eV on average, and was usually too wide."}, "notes": ["Whether the gap is direct is judged in the zone of the magnetic cell, which is twice as large as the crystal's primitive cell and folds its bands.", "Excitations within a partly filled d shell can absorb light far below this gap.", "The remaining notes are on the crystal's structure and ground state.", "r²SCAN+U+rVV10 can choose the wrong magnetic order, or give one to a crystal that really has none."], "values": {"band_gap_eV": 3.34, "gap_type": "direct", "least_direct_gap_eV": 3.34, "sizes_of_the_largest_moments_within_atomic_spheres_μB": {"Fe": 4.13}}, "structure": {"cell": {"a": 10.635}, "sites": [["Cs", "8c", 0.25, 0.25, 0.25], ["K", "4a", 0, 0, 0], ["Fe", "4b", 0.5, 0.5, 0.5], ["Cl", "24e", 0.2754, 0, 0]], "relaxed_in": "r²SCAN+U+rVV10 (U = 2.5 eV on Fe)", "starting_structure": "a calculated one from the Open Quantum Materials Database"}, "ground_state": {"method": "r²SCAN+U+rVV10", "program": "dft", "energy_above_hull_meV_per_atom": 4, "band_gap_eV": 2.56, "magnetic_order": "antiferromagnetic"}, "run_times": {"this_property": ["HSE06 single point with band energies (20 atoms, 16 k-points, bands at 2 k-points, spin-polarised): 32 s on 16 vCPUs (AMD EPYC)."]}}